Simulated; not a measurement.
{"series": "SiH3CH3* → CH3* + SiH3* on CsCl-type RuSi(110)", "what_changes": "the layer that covers the face", "about": "These values are gathered from the members' own records, and the series may have further members that aren't given here. A pair of members is compared in the methods that have both. The methods disagree on it if two put it in opposite orders, each by more than any stated margin, and it's otherwise too close to tell if one is within that margin. Signs are counted likewise. A percentage is null where the mean size is within the margin. Agreement between methods doesn't show that they're right.", "quantities": [{"quantity": "the top above the free molecule, in eV", "methods_and_checks": ["Plane-wave PAW DFT. rev-vdW-DF2 made the structures and vibrations, from starts that learned potentials proposed, and r²SCAN+rVV10, optB88-vdW and RPBE are single points on those structures. optB88-vdW is close kin to rev-vdW-DF2, so their agreement shows little. RPBE has no dispersion, so it binds large fragments too weakly, to the slab and to each other. A star marks what is adsorbed. Energies are electronic, with no zero-point energy unless they say so. PET-MAD ran with D3 dispersion. A covered cell keeps its whole layer, and no barrier to getting through that is counted. Against 15 barriers of small molecules on Ru, Rh, Ir and NiAl, derived from measurements (three are those of functionals that match molecular beams, one of them RPBE), the mean absolute error was 0.41 eV (46% of the mean size) in rev-vdW-DF2, 0.50 (55%) in r²SCAN+rVV10, 0.35 (39%) in optB88-vdW and 0.16 (18%) in RPBE. On average rev-vdW-DF2 put the 7 from the gas 0.56 eV (77%) too low, the 5 splittings on the surface 0.29 eV (31%) too low and the 3 recombinations 0.28 eV (22%) too high. In rev-vdW-DF2, 29 differences between them of over 0.2 eV (0.87 on average) were 58% off, and 86% had the right sign. So rev-vdW-DF2 missed our pass mark (0.2 eV and 25%, with differences under 50% off and 85% right in sign). RPBE met it. Trends between faces are barely tested. No measured case had a halogen, a precursor or a large ligand, or was on Mo or a silicide. That check is of clean faces. Among spectators only two values were checked, water's binding among O on Ru and CO's barrier to burning among O on Rh (with 0.44 of a layer, against the measured 0.5), and the mean absolute error was 0.18 eV (20% of the mean size) in rev-vdW-DF2, 0.33 (37%) in r²SCAN+rVV10, 0.18 (21%) in optB88-vdW and 0.27 (30%) in RPBE. These are too few for a pass."], "members": [{"member": "none", "rev-vdW-DF2": -0.26, "r²SCAN+rVV10": -0.41, "optB88-vdW": -0.11, "RPBE": 0.6}, {"member": "tmm*, 2 in the cell, or 2.1 a nm² (tmm is trimethylenemethane, C4H6)", "note": "Its own record lists doubts.", "rev-vdW-DF2": 0.55, "r²SCAN+rVV10": 0.46, "optB88-vdW": 0.74, "RPBE": 1.67}, {"member": "PF3*, 3 in the cell, or 3.1 a nm²", "note": "Its own record lists doubts.", "rev-vdW-DF2": -0.1, "r²SCAN+rVV10": -0.27, "optB88-vdW": -0.02, "RPBE": 1.18}, {"member": "CO*, 6 in the cell, or 6.2 a nm²", "note": "Its own record lists doubts.", "rev-vdW-DF2": 0.47, "r²SCAN+rVV10": 0.25, "optB88-vdW": 0.6, "RPBE": 1.77}, {"member": "Cl*, 7 in the cell, or 7.2 a nm²", "note": "Its own record lists doubts. ", "rev-vdW-DF2": 0.51, "r²SCAN+rVV10": 0.55, "optB88-vdW": 0.65, "RPBE": 2.01}, {"member": "CH3*, 8 in the cell, or 8.2 a nm²", "note": "The saddle's mode hardly changes the reacting C–Si distance, so it's mainly another motion, such as a turn, a slide or an approach to the slab. Its own record lists doubts. ", "rev-vdW-DF2": 1.89, "r²SCAN+rVV10": 1.9, "optB88-vdW": 1.91, "RPBE": 3.48}, {"member": "O*, 13 in the cell, or 13.4 a nm²", "note": "Its own record lists doubts. ", "r²SCAN+rVV10": 2.38, "optB88-vdW": 2.41, "RPBE": 3.64}, {"member": "Si*, 14 in the cell, or 14.4 a nm²", "note": "Its own record lists doubts.", "rev-vdW-DF2": 1.69, "r²SCAN+rVV10": 1.81, "optB88-vdW": 1.71, "RPBE": 2.35}]}]}